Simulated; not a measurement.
{"material": "AgTaO₃/LaGaO₃ on LaGaO₃(001)", "family": "junctions of perovskite oxides", "design": {"substrate": "LaGaO3", "face": "001", "first": "AgTaO3", "second": "LaGaO3"}, "junction": "AgTaO₃/LaGaO₃ on LaGaO₃(001)", "structure": "perovskite", "substrate": "LaGaO₃", "face": "(001)", "method": {"program": "dft", "version": "0.2.0 for most permittivities and relaxations of superlattices", "settings": "PAW at 520 eV. Each layer is relaxed in r²SCAN as a strained bulk crystal. Its band edges are those of a dielectric-dependent hybrid, which is PBE0 with its share of exact exchange set once to the inverse of the layer's electronic permittivity in r²SCAN. r²SCAN adds the shifts from a finer k-mesh and from spin–orbit coupling. The potentials at the atoms of an r²SCAN superlattice line up the two layers, whose middles are held while the interfaces relax, and the barriers are the mean of its two interfaces'."}, "check_against_measurements": {"summary": "The barrier for holes was compared with five measured junctions (Schafranek et al., 2011; Treske et al., 2015; Baniecki et al., 2017; Kim et al., 2019; Hoffmann et al., 2026), which are too few for a verdict. Two of the five are photoemission values that their authors think 0.3 and 0.4 eV too small, and two more junctions were left out since laboratories disagree. Its mean error was 0.58 eV in a value, more than the measured values' mean size of 0.34 eV, and 0.43 eV in a change between two junctions, which beats predicting no change (0.73 eV) only through one of the five. Two barriers calculated as 1.1 eV were measured as 0.16 and 0.30 eV, and one calculated as −0.54 eV as 0.15 eV. HSE06, which hadn't been chosen beforehand, did better on the same five, with 0.37 eV in a value and 0.16 eV in a change. The barrier for electrons did worse than predicting no change, with a mean error of 1.2 eV on six junctions, whose values were derived from valence offsets and gaps, or from tunnelling fits that their authors call underestimates (Kim et al., 2017 and 2019; Cho et al., 2021). Alloys and the gaps are unchecked.", "properties": {"barrier for holes": {"bar": "missed, with too few cases, an error in a change of 0.43 eV, against a bar of 0.35 and 0.73 for predicting no change, and an error in a value of 0.58 eV, against a bar of 0.17", "least_change_taken_as_resolved": "0.75 eV"}}, "failed": {"barrier for electrons": "an error in a change of 0.83 eV, against a bar of 0.13 and 0.27 for predicting no change"}}, "warnings": "An alloy is one small ordered cell, the interfaces are undoped, and the atoms don't vibrate. Whether a layer could be grown, or would relax its strain, separate or take another structure, is untested. Each bulk layer keeps a centre of inversion, so a ferroelectric is calculated unpolarised. The superlattice's free planes can polarise. In five junctions with a titanate, barring their moves in the plane changed the r²SCAN line-up by up to 0.05 eV. Relaxed in the DFT code's r²SCAN, eleven alloys' lattice constants lay from 0.1% below to 0.8% above the interpolated ones, so an alloy's strains can be out by that much. Two B cations in equal amounts are in rock-salt order, whose gap may be far from a random alloy's. The layers share an AO plane at one interface and a BO₂ plane at the other, and the barriers are the mean of the two. Those planes leave no charge even where the cations' valences differ, so any electron gas is left out.", "definitions": "The barrier for electrons is the second layer's conduction edge less the first's, and that for holes is the first's valence edge less the second's. Of the four methods, the last is the result, and the only one that the check against measurements speaks of. The substrate only sets the lattice in the plane. Strain is positive under tension, against a lattice that in an alloy is interpolated linearly between calculated ones.", "barriers_from_the_first_layer_into_the_second_eV": {"r²SCAN": {"electrons": 1.771, "holes": 0.342}, "HSE06": {"electrons": 1.761, "holes": 0.274}, "dielectric-dependent hybrid": {"electrons": 1.835, "holes": 0.594}, "that hybrid with spin–orbit coupling": {"electrons": 1.854, "holes": 0.702}}, "calculated_alignment": "straddling (type I)", "layers": [{"material": "AgTaO₃", "is_an_ordered_model_of_an_alloy": false, "strains_along_the_cell_vectors_in_the_plane_percent": [-0.81, -0.81], "principal_strains_in_the_plane_percent": [-0.81, -0.81], "strain_along_the_growth_percent": 0.62, "mean_bonds_A": {"Ta–O": 1.985}, "mean_B_O_B_angles_degrees": {"in the plane": 159.0, "across the plane": 164.6}, "electronic_permittivity_r2scan": 5.94, "share_of_exact_exchange": 0.168, "orbitals_of_the_edges_r2scan": {"valence": {"O 2p": 0.428, "Ag 4d": 0.565}, "conduction": {"Ta 5d": 1.0}}, "gap_eV": {"r²SCAN": 2.289, "HSE06": 3.4, "dielectric-dependent hybrid": 3.392, "that hybrid with spin–orbit coupling": 3.266}, "structure_before_relaxing_A": {"symbols": ["O", "O", "O", "O", "O", "O", "O", "O", "O", "O", "O", "O", "Ta", "Ta", "Ta", "Ta", "Ag", "Ag", "Ag", "Ag"], "cell": [[5.509, 0.0, 0.0], [0.0, 5.509, 0.0], [0.0, 0.0, 7.89243]], "positions": [[1.239525, 1.514975, -0.197324], [3.994025, 1.239525, 0.197324], [1.514975, 4.269475, -0.197324], [4.269475, 3.994025, 0.197324], [0.275431, 0.0, 1.973108], [2.479069, 2.7545, 1.973108], [1.514975, 1.239525, 4.14354], [4.269475, 1.514975, 3.748891], [1.239525, 3.994025, 4.14354], [3.994025, 4.269475, 3.748891], [-0.275431, 0.0, 5.919323], [3.029931, 2.7545, 5.919323], [0.0, 0.0, 0.0], [2.7545, 2.7545, 0.0], [0.0, 0.0, 3.946215], [2.7545, 2.7545, 3.946215], [2.7545, 0.0, 1.973108], [0.0, 2.7545, 1.973108], [2.7545, 0.0, 5.919323], [0.0, 2.7545, 5.919323]]}, "structure_after_relaxing_A": {"symbols": ["O", "O", "O", "O", "O", "O", "O", "O", "O", "O", "O", "O", "Ta", "Ta", "Ta", "Ta", "Ag", "Ag", "Ag", "Ag"], "cell": [[5.509, 0.0, 0.0], [0.0, 5.509, 0.0], [0.0, 0.136583, 7.902767]], "positions": [[1.16055, 1.729463, 7.711255], [3.91505, 1.16162, 0.191512], [1.59395, 4.483963, 7.711255], [4.34845, 3.91612, 0.191512], [0.267308, 0.034146, 1.975692], [2.487192, 2.788646, 1.975692], [1.59395, 1.229911, 4.142896], [4.34845, 1.661172, 3.759871], [1.16055, 3.984411, 4.142896], [3.91505, 4.415672, 3.759871], [5.241692, 0.102437, 5.927075], [3.021808, 2.856937, 5.927075], [0.0, -0.0, -0.0], [2.7545, 2.7545, -0.0], [0.0, 0.068291, 3.951384], [2.7545, 2.822791, 3.951384], [2.739518, 0.034146, 1.975692], [0.014982, 2.788646, 1.975692], [2.769482, 0.102437, 5.927075], [-0.014982, 2.856937, 5.927075]]}}, {"material": "LaGaO₃", "is_an_ordered_model_of_an_alloy": false, "strains_along_the_cell_vectors_in_the_plane_percent": [0.0, 0.0], "principal_strains_in_the_plane_percent": [0.0, 0.0], "strain_along_the_growth_percent": -0.03, "mean_bonds_A": {"Ga–O": 1.98}, "mean_B_O_B_angles_degrees": {"in the plane": 159.9, "across the plane": 157.8}, "electronic_permittivity_r2scan": 4.63, "share_of_exact_exchange": 0.216, "orbitals_of_the_edges_r2scan": {"valence": {"O 2p": 0.931, "La 5p": 0.015, "La 5d": 0.041, "La 4f": 0.008}, "conduction": {"O 2s": 0.252, "O 2p": 0.09, "Ga 4s": 0.513, "La 5s": 0.013, "La 6s": 0.073, "La 5d": 0.049, "La 4f": 0.009}}, "gap_eV": {"r²SCAN": 4.402, "HSE06": 5.435, "dielectric-dependent hybrid": 5.822, "that hybrid with spin–orbit coupling": 5.822}, "structure_before_relaxing_A": {"symbols": ["O", "O", "O", "O", "O", "O", "O", "O", "O", "O", "O", "O", "Ga", "Ga", "Ga", "Ga", "La", "La", "La", "La"], "cell": [[5.509, 0.0, 0.0], [0.0, 5.509, 0.0], [0.0, 0.0, 7.79]], "positions": [[1.239525, 1.514975, -0.194773], [3.994025, 1.239525, 0.194773], [1.514975, 4.269475, -0.194773], [4.269475, 3.994025, 0.194773], [0.275418, 0.0, 1.9475], [2.479082, 2.7545, 1.9475], [1.239525, 1.514975, 4.089773], [3.994025, 1.239525, 3.700227], [1.514975, 4.269475, 4.089773], [4.269475, 3.994025, 3.700227], [-0.275418, 0.0, 5.8425], [3.029918, 2.7545, 5.8425], [0.0, 0.0, 0.0], [2.7545, 2.7545, 0.0], [0.0, 0.0, 3.895], [2.7545, 2.7545, 3.895], [2.7545, 0.0, 1.9475], [0.0, 2.7545, 1.9475], [2.7545, 0.0, 5.8425], [0.0, 2.7545, 5.8425]]}, "structure_after_relaxing_A": {"symbols": ["O", "O", "O", "O", "O", "O", "O", "O", "O", "O", "O", "O", "Ga", "Ga", "Ga", "Ga", "La", "La", "La", "La"], "cell": [[5.509, 0.0, 0.0], [0.0, 5.509, 0.0], [0.0, 0.0, 7.788001]], "positions": [[1.243878, 1.513764, 7.500747], [3.998378, 1.240736, 0.287254], [1.510622, 4.268264, 7.500747], [4.265122, 3.995236, 0.287254], [0.379071, 0.049131, 1.947], [2.375429, 2.803631, 1.947], [1.243878, 1.513764, 4.181254], [3.998378, 1.240736, 3.606747], [1.510622, 4.268264, 4.181254], [4.265122, 3.995236, 3.606747], [5.129929, -0.049131, 5.841001], [3.133571, 2.705369, 5.841001], [0.0, 0.0, 0.0], [2.7545, 2.7545, 0.0], [0.0, 0.0, 3.894], [2.7545, 2.7545, 3.894], [2.785178, -0.117727, 1.947], [-0.030678, 2.636773, 1.947], [2.723822, 0.117727, 5.841001], [0.030678, 2.872227, 5.841001]]}}], "superlattice": {"thicknesses_A": {"AgTaO₃": 21.7, "LaGaO₃": 25.3}, "atoms_held": [1, 3, 6, 8, 11, 14, 17, 20, 23, 26, 29, 31, 34, 36, 39, 42, 45, 48, 51, 53, 56, 59, 63, 66, 70, 73, 76, 79, 82, 85, 89, 92, 95, 98, 102, 105, 108, 111, 115, 118], "structure_before_relaxing_A": {"symbols": ["O", "O", "O", "O", "O", "O", "O", "O", "O", "O", "O", "O", "O", "O", "O", "O", "O", "O", "O", "O", "O", "O", "O", "O", "O", "O", "O", "O", "O", "O", "O", "O", "O", "Ta", "Ta", "Ta", "Ta", "Ta", "Ta", "Ta", "Ta", "Ta", "Ta", "Ta", "Ag", "Ag", "Ag", "Ag", "Ag", "Ag", "Ag", "Ag", "Ag", "Ag", "Ag", "O", "O", "O", "O", "O", "O", "O", "O", "O", "O", "O", "O", "O", "O", "O", "O", "O", "O", "O", "O", "O", "O", "O", "O", "O", "O", "O", "O", "O", "O", "O", "O", "O", "O", "O", "O", "O", "O", "O", "Ga", "Ga", "Ga", "Ga", "Ga", "Ga", "Ga", "Ga", "Ga", "Ga", "Ga", "Ga", "Ga", "La", "La", "La", "La", "La", "La", "La", "La", "La", "La", "La", "La", "La"], "cell": [[5.509, 0.0, 0.0], [0.0, 5.509, 0.0], [0.0, 0.375603, 47.043612]], "positions": [[1.16055, 1.968483, 46.8521], [1.16055, 1.729463, 7.711255], [1.16055, 1.866046, 15.614022], [3.91505, 1.298203, 8.094279], [3.91505, 1.434786, 15.997046], [1.59395, 4.722983, 46.8521], [1.59395, 4.483963, 7.711255], [1.59395, 4.620546, 15.614022], [4.34845, 4.052703, 8.094279], [4.34845, 4.189286, 15.997046], [0.267308, 0.034146, 1.975692], [0.267308, 0.170729, 9.878459], [0.267308, 0.307312, 17.781226], [2.487192, 2.788646, 1.975692], [2.487192, 2.925229, 9.878459], [2.487192, 3.061812, 17.781226], [1.59395, 1.229911, 4.142896], [1.59395, 1.366494, 12.045663], [1.59395, 1.503077, 19.94843], [4.34845, 1.661172, 3.759871], [4.34845, 1.797755, 11.662638], [4.34845, 1.934338, 19.565405], [1.16055, 3.984411, 4.142896], [1.16055, 4.120994, 12.045663], [1.16055, 4.257577, 19.94843], [3.91505, 4.415672, 3.759871], [3.91505, 4.552255, 11.662638], [3.91505, 4.688838, 19.565405], [5.241692, 0.102437, 5.927075], [5.241692, 0.23902, 13.829842], [3.021808, 2.856937, 5.927075], [3.021808, 2.99352, 13.829842], [3.021808, 3.130103, 21.732609], [0.0, 0.0, -0.0], [0.0, 0.136583, 7.902767], [0.0, 0.273166, 15.805534], [2.7545, 2.891083, 7.902767], [2.7545, 3.027666, 15.805534], [0.0, 0.068291, 3.951384], [0.0, 0.204874, 11.854151], [0.0, 0.341457, 19.756918], [2.7545, 2.822791, 3.951384], [2.7545, 2.959374, 11.854151], [2.7545, 3.095957, 19.756918], [2.739518, 0.034146, 1.975692], [2.739518, 0.170729, 9.878459], [2.739518, 0.307312, 17.781226], [0.014982, 2.788646, 1.975692], [0.014982, 2.925229, 9.878459], [0.014982, 3.061812, 17.781226], [2.769482, 0.102437, 5.927075], [2.769482, 0.23902, 13.829842], [5.494018, 2.856937, 5.927075], [5.494018, 2.99352, 13.829842], [5.494018, 3.130103, 21.732609], [1.243878, 1.889367, 23.392356], [1.243878, 1.889367, 31.180357], [1.243878, 1.889367, 38.968358], [3.998378, 1.616339, 23.966864], [3.998378, 1.616339, 31.754865], [3.998378, 1.616339, 39.542866], [3.998378, 1.240736, 0.287254], [1.510622, 4.643867, 23.392356], [1.510622, 4.643867, 31.180357], [1.510622, 4.643867, 38.968358], [4.265122, 4.370839, 23.966864], [4.265122, 4.370839, 31.754865], [4.265122, 4.370839, 39.542866], [4.265122, 3.995236, 0.287254], [0.379071, 0.424734, 25.62661], [0.379071, 0.424734, 33.414611], [0.379071, 0.424734, 41.202612], [2.375429, 3.179234, 25.62661], [2.375429, 3.179234, 33.414611], [2.375429, 3.179234, 41.202612], [1.243878, 1.889367, 27.860864], [1.243878, 1.889367, 35.648865], [1.243878, 1.889367, 43.436866], [3.998378, 1.616339, 27.286357], [3.998378, 1.616339, 35.074358], [3.998378, 1.616339, 42.862359], [1.510622, 4.643867, 27.860864], [1.510622, 4.643867, 35.648865], [1.510622, 4.643867, 43.436866], [4.265122, 4.370839, 27.286357], [4.265122, 4.370839, 35.074358], [4.265122, 4.370839, 42.862359], [5.129929, 0.326472, 21.73261], [5.129929, 0.326472, 29.520611], [5.129929, 0.326472, 37.308612], [5.129929, 5.835472, 45.096613], [3.133571, 3.080972, 29.520611], [3.133571, 3.080972, 37.308612], [3.133571, 3.080972, 45.096613], [0.0, 0.375603, 23.67961], [0.0, 0.375603, 31.467611], [0.0, 0.375603, 39.255612], [2.7545, 3.130103, 23.67961], [2.7545, 3.130103, 31.467611], [2.7545, 3.130103, 39.255612], [2.7545, 2.7545, 0.0], [0.0, 0.375603, 27.57361], [0.0, 0.375603, 35.361611], [0.0, 0.375603, 43.149612], [2.7545, 3.130103, 27.57361], [2.7545, 3.130103, 35.361611], [2.7545, 3.130103, 43.149612], [2.785178, 0.257876, 25.62661], [2.785178, 5.766876, 33.414611], [2.785178, 5.766876, 41.202612], [5.478322, 3.012376, 25.62661], [5.478322, 3.012376, 33.414611], [5.478322, 3.012376, 41.202612], [2.723822, 0.49333, 21.73261], [2.723822, 0.49333, 29.520611], [2.723822, 0.49333, 37.308612], [2.723822, 0.49333, 45.096613], [0.030678, 3.24783, 29.520611], [0.030678, 3.24783, 37.308612], [0.030678, 3.24783, 45.096613]]}, "structure_after_relaxing_A": {"symbols": ["O", "O", "O", "O", "O", "O", "O", "O", "O", "O", "O", "O", "O", "O", "O", "O", "O", "O", "O", "O", "O", "O", "O", "O", "O", "O", "O", "O", "O", "O", "O", "O", "O", "Ta", "Ta", "Ta", "Ta", "Ta", "Ta", "Ta", "Ta", "Ta", "Ta", "Ta", "Ag", "Ag", "Ag", "Ag", "Ag", "Ag", "Ag", "Ag", "Ag", "Ag", "Ag", "O", "O", "O", "O", "O", "O", "O", "O", "O", "O", "O", "O", "O", "O", "O", "O", "O", "O", "O", "O", "O", "O", "O", "O", "O", "O", "O", "O", "O", "O", "O", "O", "O", "O", "O", "O", "O", "O", "O", "Ga", "Ga", "Ga", "Ga", "Ga", "Ga", "Ga", "Ga", "Ga", "Ga", "Ga", "Ga", "Ga", "La", "La", "La", "La", "La", "La", "La", "La", "La", "La", "La", "La", "La"], "cell": [[5.509, 0.0, 0.0], [0.0, 5.509, 0.0], [0.0, 0.375603, 47.043612]], "positions": [[1.27889, 1.823076, 46.687818], [1.16055, 1.729463, 7.711255], [1.165285, 1.864239, 15.633215], [3.91505, 1.298203, 8.094279], [3.923414, 1.442302, 16.016306], [1.453024, 4.593749, 46.678749], [1.59395, 4.483963, 7.711255], [1.59182, 4.617434, 15.583287], [4.34845, 4.052703, 8.094279], [4.349359, 4.191533, 15.984964], [0.36806, 0.036324, 2.011682], [0.267308, 0.170729, 9.878459], [0.285363, 0.242062, 17.77727], [2.414613, 2.77565, 1.981948], [2.487192, 2.925229, 9.878459], [2.475231, 3.122244, 17.777271], [1.58004, 1.244349, 4.1827], [1.59395, 1.366494, 12.045663], [1.659275, 1.480885, 19.949476], [4.345508, 1.645752, 3.728089], [4.34845, 1.797755, 11.662638], [4.39592, 1.965593, 19.480231], [1.176382, 4.009896, 4.179004], [1.16055, 4.120994, 12.045663], [1.248264, 4.329799, 20.062963], [3.946359, 4.405153, 3.72051], [3.91505, 4.552255, 11.662638], [3.886781, 4.759511, 19.654362], [5.205476, 0.1063, 5.942077], [5.241692, 0.23902, 13.829842], [3.029447, 2.862717, 5.928286], [3.021808, 2.99352, 13.829842], [3.083787, 3.050488, 21.678661], [-0.012768, 0.00526, 0.146853], [0.0, 0.136583, 7.902767], [0.007308, 0.277633, 15.797227], [2.7545, 2.891083, 7.902767], [2.764172, 3.037226, 15.800046], [0.005175, 0.075912, 4.021963], [0.0, 0.204874, 11.854151], [0.007735, 0.319937, 19.756511], [2.746242, 2.830055, 3.885431], [2.7545, 2.959374, 11.854151], [2.791372, 3.05647, 19.756264], [2.794069, 0.070962, 1.939942], [2.739518, 0.170729, 9.878459], [2.743795, 0.293984, 17.750385], [-0.009125, 2.797233, 1.922249], [0.014982, 2.925229, 9.878459], [0.049165, 3.081165, 17.772378], [2.752984, 0.104949, 5.926508], [2.769482, 0.23902, 13.829842], [5.473335, 2.854306, 5.921236], [5.494018, 2.99352, 13.829842], [5.512805, 3.041221, 21.972852], [1.549901, 1.542557, 23.566986], [1.243878, 1.889367, 31.180357], [1.241916, 1.891193, 38.974392], [4.183355, 1.756993, 24.004357], [3.998378, 1.616339, 31.754865], [3.997296, 1.615488, 39.54297], [3.999749, 1.23676, 0.14273], [1.307206, 4.382543, 23.423327], [1.510622, 4.643867, 31.180357], [1.512122, 4.644612, 38.972866], [4.006779, 4.592594, 23.89772], [4.265122, 4.370839, 31.754865], [4.264659, 4.369612, 39.542611], [4.270823, 3.988388, 0.138182], [0.335421, 0.304475, 25.646069], [0.379071, 0.424734, 33.414611], [0.373591, 0.419805, 41.19119], [2.403483, 3.177232, 25.645807], [2.375429, 3.179234, 33.414611], [2.381247, 3.177786, 41.201418], [1.23543, 1.899538, 27.821939], [1.243878, 1.889367, 35.648865], [1.245001, 1.873153, 43.412411], [3.996779, 1.610538, 27.307307], [3.998378, 1.616339, 35.074358], [4.002591, 1.612375, 42.870012], [1.532388, 4.660457, 27.875188], [1.510622, 4.643867, 35.648865], [1.497236, 4.634722, 43.417186], [4.289094, 4.345434, 27.322317], [4.265122, 4.370839, 35.074358], [4.261972, 4.372356, 42.873744], [5.233757, 0.4779, 21.677792], [5.136714, 0.333868, 29.526892], [5.129929, 0.326472, 37.308612], [5.165183, 5.853009, 45.095747], [3.128339, 3.070314, 29.528661], [3.133571, 3.080972, 37.308612], [3.106585, 3.080985, 45.086923], [0.009212, 0.339848, 23.702087], [0.0, 0.375603, 31.467611], [-0.001882, 0.37502, 39.248044], [2.752125, 3.06552, 23.704023], [2.7545, 3.130103, 31.467611], [2.755364, 3.129556, 39.251236], [2.735002, 2.772566, 0.07241], [-0.006536, 0.379114, 27.579289], [0.0, 0.375603, 35.361611], [0.004792, 0.368332, 43.126777], [2.764718, 3.14044, 27.580648], [2.7545, 3.130103, 35.361611], [2.746208, 3.126037, 43.150245], [2.75638, 0.328503, 25.666248], [2.785178, 5.766876, 33.414611], [2.782031, 5.766164, 41.1938], [5.493888, 3.096408, 25.58656], [5.478322, 3.012376, 33.414611], [5.480695, 3.012345, 41.194169], [2.744846, 0.239663, 21.960951], [2.727598, 0.499078, 29.526616], [2.723822, 0.49333, 37.308612], [2.734986, 0.480063, 45.067301], [0.032419, 3.247637, 29.504053], [0.030678, 3.24783, 37.308612], [-0.001075, 3.218678, 45.066363]]}}, "run_times": ["r²SCAN relaxation of a strained layer in the DFT code, 2 runs (20 atoms): 34 to 57 s each on 16 vCPUs (Intel Xeon).", "r²SCAN bands and permittivity of a strained layer in the DFT code (20 atoms): 72 s on 16 vCPUs (AMD EPYC).", "r²SCAN, HSE06, dielectric-dependent hybrid and spin–orbit levels of a strained layer in the DFT code, 2 runs (20 atoms): 123 to 153 s each on 16 vCPUs (AMD EPYC, Intel Xeon).", "r²SCAN relaxation of a strained layer in the DFT code, 2 runs (20 atoms): 37 s each on 16 vCPUs (AMD EPYC).", "r²SCAN bands and permittivity of a strained layer in the DFT code (20 atoms): 237 s on 16 vCPUs (AMD EPYC).", "r²SCAN relaxation of the superlattice (120 atoms): 443 s on 16 vCPUs (Intel Xeon)."]}